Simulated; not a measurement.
{"formula": "UFe2Al10", "space_group": "Cmcm", "property": "relaxed structure and formation energy", "method": {"name": "r²SCAN", "program": "dft", "known_error": "On compounds of Pa to Cm in our tests, with or without rVV10, it missed over 50 measured formation enthalpies by 0.07 to 0.08 eV per atom and 147 volumes by 2.2% on average."}, "notes": ["A learned potential took the relaxation's first steps, and DFT finished it. No distortion of lower symmetry was looked for, except any that an order of spins or orbitals brings, so the crystal may be unstable against one.", "The hull is built from a list of measured and predicted phases of these elements, in the same method. Most of those were relaxed by a learned potential and then loosely by DFT, which in a few left the potential's cell as it was.", "In our tests the cohesive energies of 22 transition metals missed by 0.4 eV per atom on average, and a compound carries its elements' errors in proportion.", "In our tests the cohesive energies of Th to Cm missed by up to 1 eV per atom.", "The states at the Fermi level are averaged over about 0.1 eV.", "A label such as Al1 counts that element's sites, in the structure's order.", "Our list of phases has no other structure of this formula, so none was compared.", "r²SCAN puts the magnetic metals Cr, Fe and Co too low in energy beside many of their compounds, so one that has been made can seem unstable, most of all where that element is among its competing phases. In our tests, the formation energies of CoSb, Co₂P, Zr₂Co, HfCo₂, FeGe, FeSi and Cr₃Si lay about 0.1 to 0.2 eV per atom above measured ones, but those of Pt's alloys with Cr or Fe (CrPt₃, FePt, FePt₃ and Fe₃Pt) lay about as far below.", "A partly filled 5f shell has several states in r²SCAN, and a calculation can end in one that is up to 0.1 eV per atom above the lowest, with another gap and another ranking of the magnetic orders. In our tests, r²SCAN's volumes for metals with moments on uranium ran from 4% too small to 7% too large.", "The moments on uranium are the spins alone, without the orbital moment, which opposes the spin and is usually as large or larger. The real moments on uranium, and their order, may be quite different, and in many such metals they vanish.", "Uranium has no stable isotope, so this crystal is radioactive.", "Spin–orbit coupling, which is left out, splits the 5f bands of uranium, and DFT can miss strong correlation in them, so the real states at the Fermi level may be quite different.", "r²SCAN can give a metal moments that are too large, or that the real one lacks, and can choose the wrong order."], "caution": "Some of these results are doubtful; see the notes after them.", "values": {"formation_energy_eV_per_atom": -0.247, "energy_above_hull_meV_per_atom": 0, "cohesive_energy_eV_per_atom": 4.15, "band_gap_eV": 0.0, "states_at_fermi_level_per_eV_per_atom": 0.45, "unenhanced_sommerfeld_coefficient_mJ_per_K2_per_mol_of_atoms": 1.06, "density_g_per_cm3": 5.16, "volume_Å3_per_atom": 15.35, "magnetic_order": "antiferromagnetic", "kind_of_order_is_decided_in_this_method": false, "net_moment_μB_per_formula_unit": 0.0, "dimensions_of_bonding": 3, "is_polar": false, "nearest_neighbours_Å": {"Fe–Al": 2.5, "Al–Al": 2.56, "U–Al": 3.09}, "neighbours": {"U": "16 Al at 3.09 to 3.56 Å and 4 Fe at 3.40 Å", "Fe": "10 Al at 2.50 to 2.69 Å and 2 U at 3.40 Å [icosahedron]", "Al1": "2 Fe at 2.55 Å, 8 Al at 2.66 to 2.80 Å and 2 U at 3.23 Å [distorted icosahedron]", "Al2": "2 Fe at 2.54 Å, 8 Al at 2.56 to 2.87 Å and 2 U at 3.12 and 3.15 Å [distorted icosahedron]", "Al3": "8 Al at 2.56 to 2.99 Å, 2 Fe at 2.59 Å and 1 U at 3.13 Å", "Al4": "9 Al at 2.58 to 2.99 Å, 2 Fe at 2.69 Å and 1 U at 3.09 Å", "Al5": "2 Fe at 2.50 Å, 8 Al at 2.58 to 2.81 Å and 2 U at 3.17 and 3.56 Å"}, "lowest_mixture_of_other_formulas": [{"formula": "Fe4Al13", "space_group": "C2/m", "share_of_atoms": 0.654, "formation_energy_eV_per_atom": -0.221, "structure_is_from": "the Materials Project"}, {"formula": "UAl3", "space_group": "Pm-3m", "share_of_atoms": 0.308, "formation_energy_eV_per_atom": -0.284, "structure_is_from": "the Materials Project"}, {"formula": "Al", "share_of_atoms": 0.038}], "energy_above_that_mixture_meV_per_atom": -15}, "structure": {"cell": {"a": 8.839, "b": 10.152, "c": 8.894}, "sites": [["U", "4c", 0, 0.1204, 0.25], ["Fe", "8d", 0.25, 0.25, 0], ["Al", "8e", 0.2261, 0, 0], ["Al", "8f", 0, 0.1597, 0.5975], ["Al", "8f", 0, 0.3753, 0.0512], ["Al", "8g", 0.1511, 0.6286, 0.25], ["Al", "8g", 0.2294, 0.3608, 0.25]], "relaxed_in": "r²SCAN", "before_relaxation": {"source": "a calculated one from the Materials Project", "space_group": "Cmcm", "cell": {"a": 8.811, "b": 10.136, "c": 8.871}, "sites": [["U", "4c", 0, 0.1205, 0.25], ["Fe", "8d", 0.25, 0.25, 0], ["Al", "8e", 0.2265, 0, 0], ["Al", "8f", 0, 0.1588, 0.5974], ["Al", "8f", 0, 0.3744, 0.0499], ["Al", "8g", 0.1516, 0.6299, 0.25], ["Al", "8g", 0.2282, 0.361, 0.25]]}}, "measured": ["Measurements find no magnetic order, down to 3 K, by neutron diffraction (Halevy et al., Journal of Alloys and Compounds, 2006).", "The measured bulk modulus is 132 ± 8 GPa, by x-ray diffraction under pressure (Halevy et al., Journal of Alloys and Compounds, 2006)."], "notes_on_the_results": {"notes": ["The formation energy is relative to α-U, ferromagnetic bcc Fe and fcc Al.", "The relaxed crystal is itself among the listed phases, one from the Materials Project, and the Materials Project or the COD lists a sample in its space group.", "The magnetic order is undecided, since a last start reached a state below the one that is given, and no other orders were tried there.", "Relaxed from the opposed order's symmetrised structure and larger moments, the crystal reaches a state with opposed spins that lies 9.6 meV per magnetic atom below the state that is given. So it would distort, and the values are the undistorted crystal's.", "In its magnetic order, a distortion strains the crystal by up to 0.3% and shifts atoms by up to 0.02 Å, which is averaged out in the structure that is given.", "Its bands and formation energy have no values with spin–orbit coupling, since the run with it ended with other moments than the run without, which may or may not be the coupling's doing. Those runs have no gap, with the coupling or without it."]}, "run_times": {"relaxation_and_ground_state": ["The learned potential PET-OMat, first guess at the structure, which DFT may not use (26 atoms): 7 s on 4 vCPUs (Intel Xeon).", "r²SCAN single point (26 atoms, 32 k-points, spin-polarised): 1.7 min on 4 vCPUs (AMD EPYC).", "r²SCAN single point, 21 runs: from 14 s (26 atoms, 128 k-points, light settings) to 14 min (52 atoms, 128 k-points, spin-polarised) on 16 vCPUs, summing to 49 min.", "r²SCAN single point, 2 runs (52 atoms, 64 k-points, spin-polarised, light settings): 7.2 to 15 min each on 32 vCPUs (AMD EPYC).", "r²SCAN relaxation, 4 runs (spin-polarised): from 3.0 min (26 atoms, 108 k-points, 5 steps) to 9.2 min (52 atoms, 54 k-points, 5 steps) on 16 vCPUs (AMD EPYC), summing to 22 min.", "r²SCAN single point with band energies (52 atoms, 128 k-points, bands at 199 k-points, spin-polarised): 19 min on 16 vCPUs (AMD EPYC).", "r²SCAN single point with density of states (52 atoms, 40 k-points, 320-point k-mesh for the density of states, spin-polarised): 7.1 min on 16 vCPUs (AMD EPYC).", "r²SCAN+SOC single point with density of states, with its SCF unconverged (52 atoms, 40 k-points, 320-point k-mesh for the density of states): 86 min on 16 vCPUs (AMD EPYC).", "r²SCAN+SOC single point with density of states (52 atoms, 40 k-points, 320-point k-mesh for the density of states): 4.6 h on 32 vCPUs (AMD EPYC).", "Together these used 209 vCPU-hours."]}}